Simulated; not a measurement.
{"series": "A free film of a compound in the phase tetragonal (P4₂/nmc) with (101) faces, 6 layers of cations thick, at its crystal's own lattice, with 2 × (H2O taken up) on each face of the cell, doped with 1 × (1 Al for the host's cation and 1 interstitial H) in the cell", "what_changes": "the compound", "about": "These values are gathered from the members' own records, and the series may have further members that aren't given here. A pair of members is compared in the methods that have both. The methods disagree on it if two put it in opposite orders, each by more than any stated margin, and it's otherwise too close to tell if one is within that margin. Signs are counted likewise. A percentage is null where the mean size is within the margin. Agreement between methods doesn't show that they're right.", "quantities": [{"quantity": "the segregation energy from the middle to the top layer, in eV for each atom of the first-named dopant", "methods_and_checks": ["Single points, in VASP unless another code is named, on r²SCAN+rVV10 structures that the learned potential PET-MAD searched, at 0 K with static nuclei. One-shot HSE06 is HSE06's energy and levels on r²SCAN+rVV10's orbitals, without self-consistency. Each member is in the lowest form that was found to keep its phase and its dopants' depth, and their sites in those needn't be alike. r²SCAN+rVV10's segregation energies, against 4 estimated from annealed surfaces (Y in ZrO2 and Al2O3, Ca in MgO and Mg in Al2O3): 143% off on average (our mark is 50%), and 3 are too large in size; 4 of 4 have the right sign. This missed our marks. Their trends across dopants, and the solution energies, are unchecked. A search with twice the effort, from another seed, found a lower form, by over 0.05 eV a cell, in 3 of 35 of the dopants' depths that keep their phase. The largest gain was 1.05 eV a cell, or 70% of their mean solution energy."], "members": [{"member": "HfO2", "note": "Its record lists doubts.", "r²SCAN+rVV10": -1.406, "r²SCAN": -1.414, "PBEsol": -1.196, "LDA": -1.196, "one-shot HSE06": -1.484}, {"member": "ZrO2", "note": "Its record lists doubts.", "r²SCAN+rVV10": -1.566, "r²SCAN": -1.427, "PBEsol": -1.681, "LDA": -2.082, "one-shot HSE06": -1.485}], "agreement": {"margin": 0.03, "all methods": {"on_each_member's_sign": {"agree": 2, "disagree": 0}, "on_each_pair's_order": {"agree": 0, "disagree": 0, "too_close_to_tell": 1}}, "r²SCAN against r²SCAN+rVV10": {"on_each_member's_sign": {"agree": 2, "disagree": 0}, "on_each_pair's_order": {"agree": 0, "disagree": 0, "too_close_to_tell": 1}, "mean_difference": 0.0655, "mean_absolute_difference_as_percent_of_the_mean_size": 4.9, "mean_absolute_difference_in_changes_between_members_as_percent_of_their_mean_size": 91.9}, "PBEsol against r²SCAN+rVV10": {"on_each_member's_sign": {"agree": 2, "disagree": 0}, "on_each_pair's_order": {"agree": 1, "disagree": 0}, "mean_difference": 0.0475, "mean_absolute_difference_as_percent_of_the_mean_size": 10.9, "mean_absolute_difference_in_changes_between_members_as_percent_of_their_mean_size": 203.1}, "LDA against r²SCAN+rVV10": {"on_each_member's_sign": {"agree": 2, "disagree": 0}, "on_each_pair's_order": {"agree": 1, "disagree": 0}, "mean_difference": -0.153, "mean_absolute_difference_as_percent_of_the_mean_size": 24.4, "mean_absolute_difference_in_changes_between_members_as_percent_of_their_mean_size": 453.7}, "one-shot HSE06 against r²SCAN+rVV10": {"on_each_member's_sign": {"agree": 2, "disagree": 0}, "on_each_pair's_order": {"agree": 0, "disagree": 0, "too_close_to_tell": 1}, "mean_difference": 0.0015, "mean_absolute_difference_as_percent_of_the_mean_size": 5.3, "mean_absolute_difference_in_changes_between_members_as_percent_of_their_mean_size": 99.4}}}, {"quantity": "the segregation energy from the middle to the second layer, in eV for each atom of the first-named dopant", "methods_and_checks": ["Single points, in VASP unless another code is named, on r²SCAN+rVV10 structures that the learned potential PET-MAD searched, at 0 K with static nuclei. One-shot HSE06 is HSE06's energy and levels on r²SCAN+rVV10's orbitals, without self-consistency. Each member is in the lowest form that was found to keep its phase and its dopants' depth, and their sites in those needn't be alike. r²SCAN+rVV10's segregation energies, against 4 estimated from annealed surfaces (Y in ZrO2 and Al2O3, Ca in MgO and Mg in Al2O3): 143% off on average (our mark is 50%), and 3 are too large in size; 4 of 4 have the right sign. This missed our marks. Their trends across dopants, and the solution energies, are unchecked. A search with twice the effort, from another seed, found a lower form, by over 0.05 eV a cell, in 3 of 35 of the dopants' depths that keep their phase. The largest gain was 1.05 eV a cell, or 70% of their mean solution energy."], "members": [{"member": "HfO2", "note": "Its record lists doubts.", "r²SCAN+rVV10": -0.396, "r²SCAN": -0.408, "PBEsol": -0.285, "LDA": -0.229, "one-shot HSE06": -0.391}, {"member": "ZrO2", "note": "Its record lists doubts.", "r²SCAN+rVV10": -0.61, "r²SCAN": -0.552, "PBEsol": -0.627, "LDA": -0.773, "one-shot HSE06": -0.581}], "agreement": {"margin": 0.03, "all methods": {"on_each_member's_sign": {"agree": 2, "disagree": 0}, "on_each_pair's_order": {"agree": 1, "disagree": 0}}, "r²SCAN against r²SCAN+rVV10": {"on_each_member's_sign": {"agree": 2, "disagree": 0}, "on_each_pair's_order": {"agree": 1, "disagree": 0}, "mean_difference": 0.023, "mean_absolute_difference_as_percent_of_the_mean_size": 7.0, "mean_absolute_difference_in_changes_between_members_as_percent_of_their_mean_size": 32.7}, "PBEsol against r²SCAN+rVV10": {"on_each_member's_sign": {"agree": 2, "disagree": 0}, "on_each_pair's_order": {"agree": 1, "disagree": 0}, "mean_difference": 0.047, "mean_absolute_difference_as_percent_of_the_mean_size": 12.7, "mean_absolute_difference_in_changes_between_members_as_percent_of_their_mean_size": 59.8}, "LDA against r²SCAN+rVV10": {"on_each_member's_sign": {"agree": 2, "disagree": 0}, "on_each_pair's_order": {"agree": 1, "disagree": 0}, "mean_difference": 0.002, "mean_absolute_difference_as_percent_of_the_mean_size": 32.8, "mean_absolute_difference_in_changes_between_members_as_percent_of_their_mean_size": 154.2}, "one-shot HSE06 against r²SCAN+rVV10": {"on_each_member's_sign": {"agree": 2, "disagree": 0}, "on_each_pair's_order": {"agree": 1, "disagree": 0}, "mean_difference": 0.017, "mean_absolute_difference_as_percent_of_the_mean_size": 3.4, "mean_absolute_difference_in_changes_between_members_as_percent_of_their_mean_size": 11.2}}}, {"quantity": "the segregation energy from the second to the top layer, in eV for each atom of the first-named dopant", "methods_and_checks": ["Single points, in VASP unless another code is named, on r²SCAN+rVV10 structures that the learned potential PET-MAD searched, at 0 K with static nuclei. One-shot HSE06 is HSE06's energy and levels on r²SCAN+rVV10's orbitals, without self-consistency. Each member is in the lowest form that was found to keep its phase and its dopants' depth, and their sites in those needn't be alike. r²SCAN+rVV10's segregation energies, against 4 estimated from annealed surfaces (Y in ZrO2 and Al2O3, Ca in MgO and Mg in Al2O3): 143% off on average (our mark is 50%), and 3 are too large in size; 4 of 4 have the right sign. This missed our marks. Their trends across dopants, and the solution energies, are unchecked. A search with twice the effort, from another seed, found a lower form, by over 0.05 eV a cell, in 3 of 35 of the dopants' depths that keep their phase. The largest gain was 1.05 eV a cell, or 70% of their mean solution energy."], "members": [{"member": "HfO2", "note": "Its record lists doubts.", "r²SCAN+rVV10": -1.009, "r²SCAN": -1.005, "PBEsol": -0.911, "LDA": -0.967, "one-shot HSE06": -1.093}, {"member": "ZrO2", "note": "Its record lists doubts.", "r²SCAN+rVV10": -0.956, "r²SCAN": -0.875, "PBEsol": -1.054, "LDA": -1.309, "one-shot HSE06": -0.904}], "agreement": {"margin": 0.03, "all methods": {"on_each_member's_sign": {"agree": 2, "disagree": 0}, "on_each_pair's_order": {"agree": 0, "disagree": 1}}, "r²SCAN against r²SCAN+rVV10": {"on_each_member's_sign": {"agree": 2, "disagree": 0}, "on_each_pair's_order": {"agree": 1, "disagree": 0}, "mean_difference": 0.0425, "mean_absolute_difference_as_percent_of_the_mean_size": 4.3, "mean_absolute_difference_in_changes_between_members_as_percent_of_their_mean_size": 145.3}, "PBEsol against r²SCAN+rVV10": {"on_each_member's_sign": {"agree": 2, "disagree": 0}, "on_each_pair's_order": {"agree": 0, "disagree": 1}, "mean_difference": 0.0, "mean_absolute_difference_as_percent_of_the_mean_size": 10.0, "mean_absolute_difference_in_changes_between_members_as_percent_of_their_mean_size": 369.8}, "LDA against r²SCAN+rVV10": {"on_each_member's_sign": {"agree": 2, "disagree": 0}, "on_each_pair's_order": {"agree": 0, "disagree": 1}, "mean_difference": -0.156, "mean_absolute_difference_as_percent_of_the_mean_size": 20.1, "mean_absolute_difference_in_changes_between_members_as_percent_of_their_mean_size": 745.3}, "one-shot HSE06 against r²SCAN+rVV10": {"on_each_member's_sign": {"agree": 2, "disagree": 0}, "on_each_pair's_order": {"agree": 1, "disagree": 0}, "mean_difference": -0.016, "mean_absolute_difference_as_percent_of_the_mean_size": 6.9, "mean_absolute_difference_in_changes_between_members_as_percent_of_their_mean_size": 256.6}}}, {"quantity": "the solution energy in the middle, against the dopants' and the host's own compounds and free H2O at 0 K, in eV for each atom of the first-named dopant", "methods_and_checks": ["Single points, in VASP unless another code is named, on r²SCAN+rVV10 structures that the learned potential PET-MAD searched, at 0 K with static nuclei. One-shot HSE06 is HSE06's energy and levels on r²SCAN+rVV10's orbitals, without self-consistency. Each member is in the lowest form that was found to keep its phase and its dopants' depth, and their sites in those needn't be alike. r²SCAN+rVV10's segregation energies, against 4 estimated from annealed surfaces (Y in ZrO2 and Al2O3, Ca in MgO and Mg in Al2O3): 143% off on average (our mark is 50%), and 3 are too large in size; 4 of 4 have the right sign. This missed our marks. Their trends across dopants, and the solution energies, are unchecked. A search with twice the effort, from another seed, found a lower form, by over 0.05 eV a cell, in 3 of 35 of the dopants' depths that keep their phase. The largest gain was 1.05 eV a cell, or 70% of their mean solution energy."], "members": [{"member": "HfO2", "note": "Its record lists doubts.", "r²SCAN+rVV10": 0.844, "r²SCAN": 0.783, "PBEsol": 0.825, "LDA": 0.89, "one-shot HSE06": 0.856}, {"member": "ZrO2", "note": "Its record lists doubts.", "r²SCAN+rVV10": 1.177, "r²SCAN": 1.124, "PBEsol": 1.088, "LDA": 1.139, "one-shot HSE06": 1.194}], "agreement": {"margin": 0.03, "all methods": {"on_each_member's_sign": {"agree": 2, "disagree": 0}, "on_each_pair's_order": {"agree": 1, "disagree": 0}}, "r²SCAN against r²SCAN+rVV10": {"on_each_member's_sign": {"agree": 2, "disagree": 0}, "on_each_pair's_order": {"agree": 1, "disagree": 0}, "mean_difference": -0.057, "mean_absolute_difference_as_percent_of_the_mean_size": 5.6, "mean_absolute_difference_in_changes_between_members_as_percent_of_their_mean_size": 2.4}, "PBEsol against r²SCAN+rVV10": {"on_each_member's_sign": {"agree": 2, "disagree": 0}, "on_each_pair's_order": {"agree": 1, "disagree": 0}, "mean_difference": -0.054, "mean_absolute_difference_as_percent_of_the_mean_size": 5.3, "mean_absolute_difference_in_changes_between_members_as_percent_of_their_mean_size": 21.0}, "LDA against r²SCAN+rVV10": {"on_each_member's_sign": {"agree": 2, "disagree": 0}, "on_each_pair's_order": {"agree": 1, "disagree": 0}, "mean_difference": 0.004, "mean_absolute_difference_as_percent_of_the_mean_size": 4.2, "mean_absolute_difference_in_changes_between_members_as_percent_of_their_mean_size": 25.2}, "one-shot HSE06 against r²SCAN+rVV10": {"on_each_member's_sign": {"agree": 2, "disagree": 0}, "on_each_pair's_order": {"agree": 1, "disagree": 0}, "mean_difference": 0.0145, "mean_absolute_difference_as_percent_of_the_mean_size": 1.4, "mean_absolute_difference_in_changes_between_members_as_percent_of_their_mean_size": 1.5}}}, {"quantity": "the solution energy in the top layer, against the dopants' and the host's own compounds and free H2O at 0 K, in eV for each atom of the first-named dopant", "methods_and_checks": ["Single points, in VASP unless another code is named, on r²SCAN+rVV10 structures that the learned potential PET-MAD searched, at 0 K with static nuclei. One-shot HSE06 is HSE06's energy and levels on r²SCAN+rVV10's orbitals, without self-consistency. Each member is in the lowest form that was found to keep its phase and its dopants' depth, and their sites in those needn't be alike. r²SCAN+rVV10's segregation energies, against 4 estimated from annealed surfaces (Y in ZrO2 and Al2O3, Ca in MgO and Mg in Al2O3): 143% off on average (our mark is 50%), and 3 are too large in size; 4 of 4 have the right sign. This missed our marks. Their trends across dopants, and the solution energies, are unchecked. A search with twice the effort, from another seed, found a lower form, by over 0.05 eV a cell, in 3 of 35 of the dopants' depths that keep their phase. The largest gain was 1.05 eV a cell, or 70% of their mean solution energy."], "members": [{"member": "HfO2", "note": "Its record lists doubts.", "r²SCAN+rVV10": -0.562, "r²SCAN": -0.63, "PBEsol": -0.371, "LDA": -0.306, "one-shot HSE06": -0.628}, {"member": "ZrO2", "note": "Its record lists doubts.", "r²SCAN+rVV10": -0.39, "r²SCAN": -0.303, "PBEsol": -0.593, "LDA": -0.943, "one-shot HSE06": -0.291}], "agreement": {"margin": 0.03, "all methods": {"on_each_member's_sign": {"agree": 2, "disagree": 0}, "on_each_pair's_order": {"agree": 0, "disagree": 1}}, "r²SCAN against r²SCAN+rVV10": {"on_each_member's_sign": {"agree": 2, "disagree": 0}, "on_each_pair's_order": {"agree": 1, "disagree": 0}, "mean_difference": 0.0095, "mean_absolute_difference_as_percent_of_the_mean_size": 16.3, "mean_absolute_difference_in_changes_between_members_as_percent_of_their_mean_size": 90.1}, "PBEsol against r²SCAN+rVV10": {"on_each_member's_sign": {"agree": 2, "disagree": 0}, "on_each_pair's_order": {"agree": 0, "disagree": 1}, "mean_difference": -0.006, "mean_absolute_difference_as_percent_of_the_mean_size": 41.4, "mean_absolute_difference_in_changes_between_members_as_percent_of_their_mean_size": 229.1}, "LDA against r²SCAN+rVV10": {"on_each_member's_sign": {"agree": 2, "disagree": 0}, "on_each_pair's_order": {"agree": 0, "disagree": 1}, "mean_difference": -0.148, "mean_absolute_difference_as_percent_of_the_mean_size": 85.0, "mean_absolute_difference_in_changes_between_members_as_percent_of_their_mean_size": 470.3}, "one-shot HSE06 against r²SCAN+rVV10": {"on_each_member's_sign": {"agree": 2, "disagree": 0}, "on_each_pair's_order": {"agree": 1, "disagree": 0}, "mean_difference": 0.0165, "mean_absolute_difference_as_percent_of_the_mean_size": 17.3, "mean_absolute_difference_in_changes_between_members_as_percent_of_their_mean_size": 95.9}}}, {"quantity": "the change in the top's vacuum level over the bottom's, with the dopants in the top layer, in eV", "methods_and_checks": ["Single points, in VASP unless another code is named, on r²SCAN+rVV10 structures that the learned potential PET-MAD searched, at 0 K with static nuclei. One-shot HSE06 is HSE06's energy and levels on r²SCAN+rVV10's orbitals, without self-consistency. Each member is in the lowest form that was found to keep its phase and its dopants' depth, and their sites in those needn't be alike. It hasn't been checked against measurements. A search with twice the effort, from another seed, found a lower form, by over 0.05 eV a cell, in 3 of 35 of the dopants' depths that keep their phase. The largest gain was 1.05 eV a cell, or 70% of their mean solution energy. With hydrogen on the faces, the levels depend on which of several nearly tied arrangements is lowest. In 33 of our first 94 watered films with several forms, those within 0.1 eV of each other differed by over 0.5 eV in the vacuum's step, and by up to 1.9 eV, or 30% of an ionisation energy. A doped film often has several nearly tied forms, and which is lowest can change the vacuum's step by 1 eV, or as much as its whole size."], "members": [{"member": "HfO2", "note": "Its record lists doubts.", "r²SCAN+rVV10": -0.26, "r²SCAN": -0.26, "PBEsol": -0.28, "LDA": -0.3}, {"member": "ZrO2", "note": "Its record lists doubts.", "r²SCAN+rVV10": 0.29, "r²SCAN": 0.29, "PBEsol": 0.28, "LDA": 0.3}], "agreement": {"margin": 0.05, "all methods": {"on_each_member's_sign": {"agree": 2, "disagree": 0}, "on_each_pair's_order": {"agree": 1, "disagree": 0}}, "r²SCAN against r²SCAN+rVV10": {"on_each_member's_sign": {"agree": 2, "disagree": 0}, "on_each_pair's_order": {"agree": 1, "disagree": 0}, "mean_difference": 0.0, "mean_absolute_difference_as_percent_of_the_mean_size": 0.0, "mean_absolute_difference_in_changes_between_members_as_percent_of_their_mean_size": 0.0}, "PBEsol against r²SCAN+rVV10": {"on_each_member's_sign": {"agree": 2, "disagree": 0}, "on_each_pair's_order": {"agree": 1, "disagree": 0}, "mean_difference": -0.015, "mean_absolute_difference_as_percent_of_the_mean_size": 5.5, "mean_absolute_difference_in_changes_between_members_as_percent_of_their_mean_size": 1.8}, "LDA against r²SCAN+rVV10": {"on_each_member's_sign": {"agree": 2, "disagree": 0}, "on_each_pair's_order": {"agree": 1, "disagree": 0}, "mean_difference": -0.015, "mean_absolute_difference_as_percent_of_the_mean_size": 9.1, "mean_absolute_difference_in_changes_between_members_as_percent_of_their_mean_size": 9.1}}}]}